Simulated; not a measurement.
{"formula": "LaCu2PuO2Se2", "space_group": "P4mm", "property": "electric field gradients and quadrupole couplings", "method": {"name": "r²SCAN", "program": "dft", "known_error": "In our tests on 74 crystals, none a known magnet or with a U, 83 quadrupole couplings lay typically 10% from the measured ones, but small ones can be far off, and in four salts with nearly degenerate d orbitals Fe's Mössbauer splittings were mostly 1.6 to 3 times too large."}, "notes": ["The gradients are for atoms at rest. Vzz is the tensor's principal value of largest size. A coupling is the size of eQVzz/h, for the isotope's tabulated quadrupole moment Q (Stone, IAEA, INDC(NDS)-0833, 2021). A site's number counts its element's sites in the structure's order.", "Spin–orbit coupling is left out, which can move the gradients at and beside Pu. In our tests it moved some heavy elements' by next to nothing, and Bi's in Bi₂Se₃ by over half.", "The remaining notes are on the crystal's structure and ground state.", "A partly filled 5f shell has several states in r²SCAN, and a calculation can end in one that is up to 0.1 eV per atom above the lowest, with another gap and another ranking of the magnetic orders.", "r²SCAN puts the filled 5f levels of plutonium too high and the empty ones too low, so the real gap may be much wider than r²SCAN's.", "r²SCAN can choose the wrong magnetic order, or give one to a crystal that really has none."], "caution": "Some of these results are doubtful; see the notes after them.", "structure": {"cell": {"a": 4.004, "c": 8.806}, "sites": [["La", "1a", 0, 0, 0], ["Cu", "2c", 0.5, 0, 0.3639], ["Pu", "1b", 0.5, 0.5, 0.719], ["O", "2c", 0.5, 0, 0.8546], ["Se", "1a", 0, 0, 0.532], ["Se", "1b", 0.5, 0.5, 0.1911]], "relaxed_in": "r²SCAN", "starting_structure": "a calculated one from the Open Quantum Materials Database"}, "values": {"sites": {"La": {"Vzz_1e21_V_per_m2": 5.9, "asymmetry": 0.05, "isotope": "139La", "quadrupole_coupling_size_MHz": 29.4, "highest_NQR_line_MHz": 6.3}, "Cu": {"Vzz_1e21_V_per_m2": 0.45, "asymmetry": 0.94, "isotope": "63Cu", "quadrupole_coupling_size_MHz": 2.37, "highest_NQR_line_MHz": 1.35}, "Pu": {"Vzz_1e21_V_per_m2": null}, "O": {"Vzz_1e21_V_per_m2": -1.08, "asymmetry": 0.25, "isotope": "17O", "quadrupole_coupling_size_MHz": 0.666, "highest_NQR_line_MHz": 0.197}, "Se1": {"Vzz_1e21_V_per_m2": 0.76, "asymmetry": 0.79}, "Se2": {"Vzz_1e21_V_per_m2": 1.33, "asymmetry": 0.15}}}, "ground_state": {"method": "r²SCAN", "program": "dft", "energy_above_hull_meV_per_atom": null, "magnetic_order": "ferromagnetic", "kind_of_order_is_decided_in_this_method": false}, "notes_on_the_results": {"notes": ["In 10²¹ V/m², Vzz comes out as −9.52 (asymmetry 0.19) at Pu. That isn't given as a value, since the f shell may be partly filled, and this calculation can't be relied on for which of its orbitals are filled.", "By Löwdin's projections, Cu's d orbitals hold 9.84 electrons, and dxy + dx²−y² − (dxz + dyz)/2 − dz² is 0.00, with z along the axis of Vzz. These counts move charge from anions to cations, so they compare only between sites with like neighbours, and to about 0.03 electron. A positive imbalance makes Vzz more positive, but uneven p orbitals, which aren't counted, often outweigh it.", "The gradients are those of the magnetic state, whose order, uneven filling of the orbitals or slight distortion can give a site a gradient or an asymmetry that the structure's symmetry forbids. Where it makes a site's atoms differ, the largest is given. Vzz runs from −0.38 to +0.45 at Cu and from −1.08 to +0.77 at O. An NQR line leaves out the hyperfine field of that order, which would split it.", "Where the asymmetry is near 1, Vzz's sign and axis say little.", "The remaining notes are on the crystal's structure and ground state.", "The ground state's moments on plutonium are the spins alone, without the orbital moments that spin–orbit coupling brings. The real moments on plutonium, and their order, may be quite different, or they may vanish.", "The magnetic order is undecided, since the lowest states are too close to rank with confidence.", "An order of the f orbitals strains the crystal by up to 0.4% and shifts atoms by up to 0.06 Å, which is averaged out in the structure that is given.", "The f electrons can settle in several states here, and a plain start needn't reach the lowest. So after a first relaxation and search of the magnetic orders, the DFT code searched for it, on coarse settings and with no symmetry imposed. The r²SCAN structure and order were then found again, starting from that search's orbitals, which may have less symmetry than the structure that is given. A lower state may still exist, as in a larger cell. The crystal isn't compared with competing phases, since their orbitals weren't searched in that way. The ground state wasn't run with spin–orbit coupling, since such a run can't be started from chosen orbitals here."]}, "run_times": {"this_property": ["r²SCAN single point with electric field gradients (8 atoms, 320 k-points, spin-polarised): 14 min on 4 vCPUs (Intel Xeon).", "r²SCAN single point (8 atoms, 320 k-points, spin-polarised): 19 min on 4 vCPUs (Intel Xeon).", "Together these used 2.1 vCPU-hours."]}}